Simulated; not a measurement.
{"formula": "Sb2TeSe5", "space_group": "Cmcm", "property": "surface energy and work function", "of": {"face": "(1 1 0)", "termination": "2 Se, with Se at 0.27 Å beneath it as cut"}, "method": {"name": "r²SCAN+rVV10 on a slab", "program": "dft"}, "notes": ["The cut breaks 4.1 Sb–Se (2.84 Å) and 2.1 Te–Se (2.88 Å) bonds per nm², for the two new faces together.", "The slab is bare and stoichiometric. A learned potential (PET-OMat) chose its cut and starting positions, from which r²SCAN+rVV10 relaxed it, with its middle held.", "The values leave out spin–orbit coupling."], "caution": "Some of these results are doubtful; see the notes after them.", "structure": {"cell": {"a": 5.685, "b": 13.475, "c": 13.246}, "sites": [["Sb", "8f", 0, 0.1732, 0.0562], ["Te", "4c", 0, 0.8169, 0.25], ["Se", "4c", 0, 0.2824, 0.25], ["Se", "8f", 0, 0.0515, 0.6132], ["Se", "8f", 0, 0.3344, 0.5568]], "relaxed_in": "r²SCAN+rVV10", "starting_structure": "a calculated one from the Alexandria database", "slab": {"atoms": 48, "thickness_A": 15.7, "surface_cell": {"a": 7.31, "b": 13.25, "gamma": 90.0}}}, "values": {"surface_energy_J_per_m2": null, "work_function_eV": null}, "ground_state": {"method": "r²SCAN+rVV10", "program": "dft", "energy_above_hull_meV_per_atom": 125, "magnetic_order": "none"}, "notes_on_the_results": {"notes": ["More than 3.5 Å below the face, neighbouring atoms move 1.5 Å against each other as the slab relaxes, so it may no longer be a piece of this crystal. So its figures are unreliable, and none is given as a value."], "on_the_method": {"known_error": "None applies, since it gives no value."}}, "run_times": {"this_property": ["The learned potential PET-OMat, first guess at the structure, which DFT may not use (16 atoms): 9 s on 4 vCPUs (Intel Xeon).", "The learned potential PET-OMat, screening and relaxations of candidate slabs, 3 runs (at most 112 atoms): from 95 s (1 face) to 12 min (15 faces) on 16 vCPUs (AMD EPYC), summing to 15 min.", "r²SCAN+rVV10 relaxation in a fixed cell, 4 runs (cell with vacuum): from 61 s (32 atoms, 21 k-points, 6 steps) to 2.5 min (64 atoms, 9 k-points, 10 steps) on 16 vCPUs, summing to 7.8 min.", "r²SCAN+rVV10 single point, 4 runs: from 49 s (16 atoms, 520 k-points) to 2.7 min (16 atoms, 575 k-points) on 16 vCPUs, summing to 6.7 min.", "r²SCAN+rVV10 single point (64 atoms, 25 k-points, cell with vacuum): 6 s on one H100 GPU.", "r²SCAN+rVV10 single point, 2 runs: 56 s (16 atoms, 500 k-points) and 2.4 min (32 atoms, 50 k-points, cell with vacuum) on 4 vCPUs.", "r²SCAN+rVV10 relaxation in a fixed cell (48 atoms, 15 k-points, cell with vacuum, 7 steps): 82 s on 16 vCPUs (AMD EPYC).", "r²SCAN+rVV10 single point (48 atoms, 40 k-points, cell with vacuum): 77 s on 16 vCPUs (AMD EPYC).", "r²SCAN+rVV10 single point with band energies, 3 runs (cell with vacuum): from 2.1 min (64 atoms, 25 k-points, bands at 12 k-points) to 4.0 min (48 atoms, 40 k-points, bands at 14 k-points) on 16 vCPUs, summing to 8.3 min.", "Together these used 11 vCPU-hours and 6 s of an H100.", "These runs were for 5 cuts of its faces together."]}}